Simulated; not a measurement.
{"formula": "Na2NpMoO6", "space_group": "P2_1/c", "property": "magnetic ground state among collinear orders", "method": {"name": "r²SCAN+U (U = 1 eV on Np and 2.7 eV on Mo)", "program": "dft", "known_error": "Our tests don't give its error for the magnetic order of a compound of Np or Pu, and it can choose the wrong order, or give one to a crystal that really has none."}, "notes": ["The moments are spins alone, and a site's is that within a sphere whose radius is about 0.4 of its atom's shortest bond. That holds only a third to three quarters of a 4d or 5d ion's spin.", "A label such as O1 counts that element's sites, in the structure's order.", "The values with spin–orbit coupling rest on a further run, with no atom moved and the spins started along c. All the others leave it out. A small change in an actinide's spin doesn't show that the coupling matters little.", "The moments on neptunium are the spins alone, without the orbital moment, which opposes the spin and is usually as large or larger. The real moments on neptunium, and their order, may be quite different, or they may vanish.", "The gap in r²SCAN+U may be too narrow, but a U on Mo or W can also open a gap in a crystal that is really a metal."], "caution": "Some of these results are doubtful; see the notes after them.", "structure": {"cell": {"a": 5.574, "b": 5.633, "c": 9.687, "beta": 124.76}, "sites": [["Na", "4e", 0.2471, 0.034, 0.7508], ["Np", "2a", 0, 0, 0], ["Mo", "2d", 0.5, 0, 0.5], ["O", "4e", 0.152, 0.2045, 0.4558], ["O", "4e", 0.2692, 0.7076, 0.4585], ["O", "4e", 0.3395, 0.0238, 0.2569]], "relaxed_in": "r²SCAN+U (U = 1 eV on Np and 2.7 eV on Mo)", "starting_structure": "a calculated one from the Alexandria database"}, "values": {"magnetic_order": "ferromagnetic", "kind_of_order_is_decided_in_this_method": true, "net_moment_μB_per_formula_unit": 3.0, "magnetisation_T": 0.28, "site_moments_μB": {"Np": 1.32, "Mo": 0.99, "O1": -0.06, "O2": -0.06, "O3": -0.06}, "with_spin_orbit": {"sizes_of_spin_moments_μB": {"Np": 1.21, "Mo": 0.99}, "net_spin_moment_μB_per_formula_unit": 2.92}, "without_it_on_the_same_k_points": {"sizes_of_spin_moments_μB": {"Np": 1.32, "Mo": 0.99}, "net_spin_moment_μB_per_formula_unit": 3.0}, "list_of_orders": [{"order": "parallel spins", "energy_meV_per_magnetic_atom": 0}, {"order": "spins opposed in none of the Mo–Np pairs at 3.96 Å, half at 3.98 Å and none of the Np–Np pairs at 5.57 Å", "energy_meV_per_magnetic_atom": 14.6}, {"order": "spins opposed in none of the Mo–Np pairs at 3.96 Å, all at 3.98 Å and none of the Np–Np pairs at 5.57 Å", "energy_meV_per_magnetic_atom": 25}, {"order": "Mo opposed to Np (spins opposed in all of the Mo–Np pairs at 3.96 Å, all at 3.98 Å and none of the Np–Np pairs at 5.57 Å) (0.7 μB on Np)", "energy_meV_per_magnetic_atom": 52}]}, "ground_state": {"method": "r²SCAN+U", "program": "dft", "energy_above_hull_meV_per_atom": 177}, "notes_on_the_results": {"notes": ["By their coarse meshes of k-points, the list's energies can be several meV off.", "The pairs that O bridges at over 140° are Mo–O–Np at 3.96 Å (150°) and 3.98 Å (153°).", "This is the lowest state found from 18 collinear starts. The list's distances and energies, per Np or Mo atom, are from rougher runs with fewer k-points, on the structure relaxed from parallel spins. With the two compared states relaxed and with the full k-points, the best other state lies 13.3 meV per Np or Mo atom higher. The list leaves out further states, from +27 up.", "The electrons with a U may settle in several states, and this is the lowest that a search found in this cell."]}}